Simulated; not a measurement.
{"title": "NH₃(g) → NH₂* + H*, at two neighbouring atoms of a step's edge (bare Si and bare Si) on otherwise H-covered 4H-SiC(000-1) with bilayer steps", "sort": "dissociative adsorption", "process": "epitaxy on 4H-SiC from the vapour, or its doping, pretreatment or contamination", "equation": "NH₃(g) → NH₂* + H*", "surface": "H-covered 4H-SiC(000-1) with bilayer steps: the face that ends in C, with a strip of the top bilayer, four zigzag chains wide, that runs along ⟨11-20⟩ and repeats every eight. The slab is two atomic layers thinner between the strips. The site is at the edge that ends in atoms with one dangling bond each. At the other edge, a top atom of Si is bonded to the lower terrace, and one of C bears two H. The terraces are far narrower than an off-axis wafer's, and only one of the polytype's two sorts of bilayer is on top. Each dangling bond bears H, except at the reacting site. The site is two neighbouring atoms of a step's edge (Si and Si), which are bare. What it costs to uncover a site isn't counted. In the equation, * marks a group on the surface.", "molecules": ["ammonia"], "series": [{"series": "dissociative adsorption, as the face changes (reaction: NH₃(g) → NH₂* + H*; crystal: 4H-SiC; cover of the other sites: H)", "what_changes": "the face", "here": "(000-1) with bilayer steps, at two neighbouring atoms of a step's edge (bare Si and bare Si)"}, {"series": "dissociative adsorption, as the reaction changes (crystal: 4H-SiC; face: (000-1) with bilayer steps; cover of the other sites: H; at two neighbouring atoms of a step's edge (bare Si and bare Si))", "what_changes": "the reaction", "here": "NH₃(g) → NH₂* + H*"}, {"series": "dissociative adsorption, as the site changes (reaction: NH₃(g) → NH₂* + H*; crystal: 4H-SiC; face: (000-1) with bilayer steps; cover of the other sites: H)", "what_changes": "the site", "here": "at two neighbouring atoms of a step's edge (bare Si and bare Si)"}], "method": {"slab": "The slab has 6 atomic layers, and was built at the bulk's r²SCAN+rVV10 lattice constants. Its lowest two layers are held, as is the underside's ending of H. The top's reconstruction and cover were chosen, and weren't tested against others. For this record DFT relaxed all but the 96 held atoms of the slab's 230 (Si₈₀C₈₀H₇₀), in a periodic cell of 12.30 by 21.30 Å at 90° (2.62 nm²) that is 20 Å high.", "dft": "Plane-wave PAW DFT in our DFT code, with a cutoff of 510 eV (around which the plane waves fade out), the single k-point (0.25, 0.25), Gaussian smearing of 0.02 eV and a dipole correction. Each gas is one molecule in a box, at the same cutoff. Structures were converged on r²SCAN+rVV10's own forces, to 0.03 eV/Å unless a doubt says otherwise, by our optimiser, in which a learned potential only chooses the next point. Each energy is then a single point with a search for lower electronic states, magnetic ones included. The values in HSE06-D3(BJ), rev-vdW-DF2, RPBE and ωB97M-V are such single points on r²SCAN+rVV10's structures, and not those methods' own minima or saddles. RPBE has no dispersion term, so can put a state that dispersion binds, as it does a large adsorbed molecule, far too high.", "search": "Paths were searched with the potential PET-MAD (PET-MAD-S 1.6, learned from r²SCAN without spin), with D3(BJ) added. From 2 choices of reacting atoms it relaxed 96 poses with the bonds half made, tried to climb from 2 of them to saddles, and drove the bonds from 10 other starts, and found 12 paths, repeats included. One of the lowest paths was then tried in DFT. Each saddle has a negative curvature in DFT, and was followed down on both sides. A lower path, or another reaction altogether, may exist. Any barrier between the gas and the path's start wasn't searched for in DFT.", "zero_point_terms": "They are harmonic, from the vibrations of 14 atoms at and around the reacting bonds, with all the others held. Each is for r²SCAN+rVV10's own states, and needn't suit a method whose value is between others."}, "known_errors": ["This sort of step missed our check against measurements. Against 3 measured activation energies of hydrides' and HCl's sticking on Si(001) and Ge(001), with zero-point terms added and the lowest of our mechanisms for each, r²SCAN+rVV10 was off by 0.33 eV on average (98% of their mean size), and too low in each. On the same structures the error was 0.26 eV (77%) in HSE06-D3(BJ), 0.21 eV (62%) in rev-vdW-DF2, 0.19 eV (57%) in RPBE. An apparent activation energy of sticking is only a rough measure of the saddle's energy from the gas.", "In 94 random steps of this kind, a second search with two to four times the tries found a path more than 0.1 eV lower, or one with no barrier, in 6, where barriers averaged 1.0 eV. Six slower ones hadn't ended, and neither search can find a mechanism that wasn't among its routes.", "On our structures, mostly of non-metals, VASP's single points repeated 133 of r²SCAN+rVV10's barriers to 0.008 eV on average (1% of their mean size), and 159 reaction energies to 0.012 eV (1%). A finer k-mesh moved such values by under 0.01 eV on average (under 1%), and by 0.17 eV at most.", "Energies are electronic ones, extrapolated to no smearing, with no zero-point, thermal or entropy terms and no spin–orbit coupling. They hold for this slab and coverage, and the slab's size wasn't varied for this case."], "doubts": ["Some of these results are doubtful; see the notes after them."], "reacting_bonds": {"site_and_mechanism": "NH₂ goes to a surface Si atom and H to the other", "bonds_to_form": ["N231–Si19", "H232–Si18"], "bonds_to_break": ["N231–H232"]}, "outcome": "One saddle was found on the path.", "values": [{"quantity": "barrier", "definition": "The energy of the saddle less that of the path's start.", "eV": {"r²SCAN+rVV10": 0.01, "HSE06-D3(BJ)": 0.04, "rev-vdW-DF2": 0.02, "RPBE": 0.03, "ωB97M-V": 0.08}, "agreement": "The slab's 4 methods with dispersion span 0.07 eV.", "zero_point_term_to_add_eV": {"r²SCAN+rVV10": -0.09}}, {"quantity": "saddle's energy from the gas", "definition": "The energy of the saddle less that of the reactants apart. It's negative where the saddle lies below the gas's level.", "eV": {"r²SCAN+rVV10": -1.15, "HSE06-D3(BJ)": -1.28, "rev-vdW-DF2": -1.25, "RPBE": -0.59, "ωB97M-V": -1.47}, "agreement": "The slab's 4 methods with dispersion agree on the sign, and span 0.32 eV, or 28% of r²SCAN+rVV10's value. RPBE, without dispersion, has the same sign as r²SCAN+rVV10.", "zero_point_term_to_add_eV": {"r²SCAN+rVV10": 0.01}}, {"quantity": "reverse barrier", "definition": "The energy of the saddle less that of the path's end.", "eV": {"r²SCAN+rVV10": 2.35, "HSE06-D3(BJ)": 2.35, "rev-vdW-DF2": 2.16, "RPBE": 2.19, "ωB97M-V": 2.53}, "agreement": "The slab's 4 methods with dispersion span 0.37 eV, or 16% of r²SCAN+rVV10's value.", "zero_point_term_to_add_eV": {"r²SCAN+rVV10": -0.03}}, {"quantity": "adsorption energy", "definition": "The energy of the path's start less that of the reactants apart. It's negative where the gas binds. In that state Si19–N231 formed already, though none of the step's bonds has parted. Only places near the reacting sites were searched.", "eV": {"r²SCAN+rVV10": -1.16, "HSE06-D3(BJ)": -1.31, "rev-vdW-DF2": -1.27, "RPBE": -0.62, "ωB97M-V": -1.55}, "agreement": "The slab's 4 methods with dispersion agree on the sign, and span 0.39 eV, or 34% of r²SCAN+rVV10's value. RPBE, without dispersion, has the same sign as r²SCAN+rVV10.", "zero_point_term_to_add_eV": {"r²SCAN+rVV10": 0.1}}, {"quantity": "reaction energy", "definition": "The energy of the path's end less that of the reactants apart. It's negative where the step releases energy. The product is the minimum in which this path ends, and may not be the lowest.", "eV": {"r²SCAN+rVV10": -3.5, "HSE06-D3(BJ)": -3.62, "rev-vdW-DF2": -3.41, "RPBE": -2.78, "ωB97M-V": -4.0}, "agreement": "The slab's 4 methods with dispersion agree on the sign, and span 0.59 eV, or 17% of r²SCAN+rVV10's value. RPBE, without dispersion, has the same sign as r²SCAN+rVV10.", "zero_point_term_to_add_eV": {"r²SCAN+rVV10": 0.04}}], "rate_constants": {"about": "log₁₀ of rates in s⁻¹ over one saddle at one site, by harmonic transition-state theory. Each takes its method's energies, and r²SCAN+rVV10's quantum vibrations of the atoms that the zero-point terms cover, with those under 50 cm⁻¹ raised to that. The spread is that of the methods with dispersion. It isn't the whole error, since tunnelling, other paths, anharmonic motion and the other atoms' entropy are left out. None is given where a barrier is too low for the theory, or from a molecule that the method binds by under 3kT. They haven't been checked against measurements, and aren't rates of growth or etching.", "tables": [{"of": "Backwards from the path's end over the saddle.", "rates": [{"celsius": 1100, "log10_per_second": {"r²SCAN+rVV10": 4.0, "HSE06-D3(BJ)": 4.0, "rev-vdW-DF2": 4.7, "RPBE": 4.6, "ωB97M-V": 3.3}, "spread_in_decades": 1.4}, {"celsius": 1350, "log10_per_second": {"r²SCAN+rVV10": 5.3, "HSE06-D3(BJ)": 5.3, "rev-vdW-DF2": 5.9, "RPBE": 5.8, "ωB97M-V": 4.7}, "spread_in_decades": 1.2}, {"celsius": 1600, "log10_per_second": {"r²SCAN+rVV10": 6.2, "HSE06-D3(BJ)": 6.2, "rev-vdW-DF2": 6.7, "RPBE": 6.7, "ωB97M-V": 5.8}, "spread_in_decades": 0.9}]}]}, "notes": ["RPBE's values are less sure, since the program warned of the surface before the step (changed order)."], "states": {"about": "All of these are r²SCAN+rVV10's, unless a key names another method. An atom's number is its place in the cell, and a bonded neighbour is any atom within about 1.3 times the sum of the covalent radii, which at a saddle can be a mere contact. Energies count from the surface before the step, with any arriving gas far away. An imaginary wavenumber is from DFT's curvature along a direction that the optimiser's model gave, so its size is a lower limit. Stiff vibrations are the harmonic ones above 1300 cm⁻¹, of the atoms around the reacting bonds alone. Atoms' moments are Hirshfeld's. A slab's gap and edges are those of the whole thin slab at its k-points, surface states and underside included, so they aren't the material's own. Those points omit Γ, so they can overstate even the slab's gap, and serve only to compare states. Where a molecule has no bound empty level, its LUMO is a state of its box. The dipole is the whole cell's, and is positive where its positive end is on top.", "in_order": [{"state": "the surface before the step", "is": "a minimum", "stiff_vibrations_per_cm": [3013, 3014, 3021], "bonded_neighbours_Å": {"Si18": "C1 1.87, C2 1.87, C46 1.88", "Si19": "C3 1.87, C2 1.87, C47 1.88"}, "bader_charges_e": {"Si18": 2.15, "Si19": 2.15}, "moments_muB": {"cell": 2.0, "Si19": 0.6, "Si18": 0.6, "C2": 0.11}, "gap_eV": {"r²SCAN+rVV10": 1.71, "HSE06-D3(BJ)": 2.13}, "band_edges_from_the_vacuum_eV": {"r²SCAN+rVV10": {"highest_filled": -3.64, "lowest_empty": -1.94}, "HSE06-D3(BJ)": {"highest_filled": -3.94, "lowest_empty": -1.81}}, "dipole_e_Å": 2.48}, {"state": "the arriving gas", "is": "a molecule of NH₃", "lengths_Å": {"N231–H232": 1.01}, "stiff_vibrations_per_cm": [1670, 1671, 3473, 3592, 3595], "bonded_neighbours_Å": {"N231": "H232 1.01, H233 1.01, H234 1.01", "H232": "N231 1.01"}, "bader_charges_e": {"N231": -1.05, "H232": 0.35}, "homo_lumo_gap_eV": {"r²SCAN+rVV10": 6.23, "HSE06-D3(BJ)": 6.76}}, {"state": "the path's start", "is": "a minimum", "energy_eV": -1.16, "lengths_Å": {"N231–Si19": 1.89, "H232–Si18": 2.29, "N231–H232": 1.1}, "bonded_neighbours_Å": {"Si18": "C1 1.93, C2 1.95, C46 1.98", "Si19": "C2 1.82, C3 1.84, C47 1.85, N231 1.89", "N231": "H234 1.02, H233 1.02, H232 1.10, Si19 1.89", "H232": "N231 1.10"}, "bader_charges_e": {"Si18": 1.57, "Si19": 2.95, "N231": -1.36, "H232": 0.4, "sum over the atoms from the gas": -0.13}, "gap_eV": {"r²SCAN+rVV10": 2.04, "HSE06-D3(BJ)": 2.53}, "dipole_e_Å": 2.71}, {"state": "the saddle", "is": "a saddle", "energy_eV": -1.15, "lengths_Å": {"N231–Si19": 1.87, "H232–Si18": 2.07, "N231–H232": 1.19}, "angles_deg": {"H232–N231–Si19": 98, "N231–H232–Si18": 137}, "imaginary_wavenumber_per_cm": 488, "stiff_vibrations_per_cm": [1407, 1491, 1593, 2981, 2996, 3004, 3460, 3547], "bonded_neighbours_Å": {"Si18": "C1 1.93, C2 1.94, C46 1.96", "Si19": "C2 1.83, C3 1.85, C47 1.86, N231 1.87", "N231": "H234 1.02, H233 1.02, H232 1.19, Si19 1.87", "H232": "N231 1.19"}, "bader_charges_e": {"Si18": 1.68, "Si19": 2.96, "N231": -1.37, "H232": 0.31, "sum over the atoms from the gas": -0.25}, "gap_eV": {"r²SCAN+rVV10": 2.21, "HSE06-D3(BJ)": 2.72}, "dipole_e_Å": 2.7}, {"state": "the path's end", "is": "a minimum", "energy_eV": -3.5, "lengths_Å": {"N231–Si19": 1.72, "H232–Si18": 1.5, "N231–H232": 3.11}, "stiff_vibrations_per_cm": [1560, 2107, 3008, 3008, 3009, 3570, 3667], "bonded_neighbours_Å": {"Si18": "H232 1.50, C2 1.86, C1 1.87, C46 1.88", "Si19": "N231 1.72, C3 1.86, C2 1.86, C47 1.91", "N231": "H234 1.01, H233 1.01, Si19 1.72", "H232": "Si18 1.50"}, "bader_charges_e": {"Si18": 2.88, "Si19": 3.0, "N231": -1.57, "H232": -0.72, "sum over the atoms from the gas": -1.52}, "gap_eV": {"r²SCAN+rVV10": 3.29, "HSE06-D3(BJ)": 3.9}, "dipole_e_Å": 2.51}]}, "structures": {"about": "Positions in Å of the reacting groups and the atoms that hold them, with the vacuum along +z. The slab is periodic in its plane, so two bonded atoms may be printed a cell apart. The minima and saddles are r²SCAN+rVV10's.", "the path's start": "C1 1.55 9.72 13.13; C2 4.61 9.81 13.12; C3 7.69 9.73 13.13; Si18 3.09 8.69 12.61; Si19 6.12 9.00 12.50; C46 3.08 8.87 10.64; C47 6.15 8.87 10.65; N231 5.85 7.33 13.34; H232 4.75 7.28 13.31; H233 6.16 7.35 14.30; H234 6.24 6.50 12.89", "the saddle": "C1 1.55 9.72 13.13; C2 4.61 9.83 13.12; C3 7.69 9.73 13.13; Si18 3.11 8.72 12.60; Si19 6.12 8.99 12.51; C46 3.08 8.87 10.64; C47 6.14 8.87 10.65; N231 5.75 7.35 13.32; H232 4.56 7.38 13.22; H233 5.98 7.37 14.31; H234 6.13 6.50 12.93", "the path's end": "C1 1.54 9.74 13.12; C2 4.60 9.75 13.12; C3 7.70 9.75 13.12; Si18 3.07 8.88 12.51; Si19 6.15 8.87 12.58; C46 3.07 8.87 10.63; C47 6.15 8.87 10.67; N231 6.15 7.38 13.44; H232 3.07 7.47 13.04; H233 5.32 6.83 13.57; H234 6.99 6.84 13.58"}, "notes_on_the_results": {"doubts": ["The total spin changes between the reactants apart and the path's start. The crossing between the spin states wasn't calculated, and may lie higher or slow the step.", "The single point of the surface before the step has a force of 0.11 eV/Å, where the run that made its structure had 0.02.", "The program warned of the electronic state or energy of the surface before the step (changed order)."]}, "run_times": ["relaxations with the learned potential PET-MAD and D3(BJ) (230 atoms): 50 s on 8 vCPUs (Intel Xeon).", "r²SCAN+rVV10 relaxation in our DFT code, with the learned potential PET-MAD choosing the steps, 5 runs (230 to 234 atoms): 155 to 496 s each on 16 vCPUs (AMD EPYC).", "r²SCAN+rVV10 single point in our DFT code, with a search for lower electronic states, 8 runs (230 to 234 atoms): 204 to 395 s each on 16 vCPUs (AMD EPYC).", "search for the step's paths with the learned potential PET-MAD and D3(BJ) (234 atoms): 895 s on 16 vCPUs (AMD EPYC).", "r²SCAN+rVV10 relaxation of a molecule in our DFT code, with the learned potential PET-MAD choosing the steps (4 atoms): 12 s on 8 vCPUs (AMD EPYC).", "r²SCAN+rVV10 single point of a molecule in our DFT code, with a search for lower electronic states (4 atoms): 13 s on 8 vCPUs (AMD EPYC).", "r²SCAN+rVV10 search for saddles and their ends in our DFT code, with the learned potential PET-MAD choosing the steps (234 atoms): 1,628 s on 16 vCPUs (AMD EPYC).", "rev-vdW-DF2 single point of a molecule in our DFT code, with a search for lower electronic states (4 atoms): 10 s on 8 vCPUs (AMD EPYC).", "RPBE single point of a molecule in our DFT code, with a search for lower electronic states (4 atoms): 6 s on 8 vCPUs (AMD EPYC).", "HSE06-D3(BJ) single point of a molecule in our DFT code, with a search for lower electronic states (4 atoms): 11 s on 8 vCPUs (AMD EPYC).", "ωB97M-V single point of a molecule in our DFT code, with a search for lower electronic states (4 atoms): 32 s on 8 vCPUs (AMD EPYC).", "rev-vdW-DF2 single point in our DFT code, with a search for lower electronic states (230 atoms): 278 s on 16 vCPUs (AMD EPYC).", "RPBE single point in our DFT code, with a search for lower electronic states (230 atoms): 187 s on 16 vCPUs (AMD EPYC).", "HSE06-D3(BJ) single point in our DFT code, with a search for lower electronic states (230 atoms): 32 s on one H200.", "ωB97M-V single point in our DFT code, with a search for lower electronic states (230 atoms): 92 s on one H200.", "rev-vdW-DF2 single points on 3 structures in our DFT code, with a search for lower electronic states (234 atoms): 351 s on 16 vCPUs (AMD EPYC).", "RPBE single points on 3 structures in our DFT code, with a search for lower electronic states (234 atoms): 305 s on 16 vCPUs (AMD EPYC).", "HSE06-D3(BJ) single points on 3 structures in our DFT code, with a search for lower electronic states (234 atoms): 65 s on one H200.", "ωB97M-V single points on 3 structures in our DFT code, with a search for lower electronic states (234 atoms): 203 s on one H200.", "r²SCAN+rVV10 force constants by finite differences in our DFT code, 4 runs (230 to 234 atoms): 2,047 to 4,191 s each on 16 vCPUs (AMD EPYC, Intel Xeon).", "r²SCAN+rVV10 force constants by finite differences in our DFT code (4 atoms): 40 s on 8 vCPUs (AMD EPYC)."]}